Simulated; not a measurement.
{"formula": "Pd3AuO6", "space_group": "Cmmm", "property": "orbital make-up of the electronic states", "method": {"name": "r²SCAN, with Löwdin's projections of the states", "program": "our DFT code", "known_error": "In our tests on 61 crystals, our DFT code and VASP agreed within 0.05 eV on a centre and 1 point on a share nine times in ten, but another choice of orbitals often changes a share by 10 to 60% of itself, and typically moves a centre by 0.1 eV, or by 0.3 for an early metal's d and 0.7 for a metal's p."}, "notes": ["Our DFT code projects the states on free atoms' orbitals, made orthogonal by Löwdin's method, and our own script averages over energy, so counts and shares are approximate.", "A shell's centre is the mean energy of the middle 80% of its filled states, over all its element's atoms, and its marks are the means around their 10% and 90% points. Its count includes its share of the bonds, so a formally empty shell has one too.", "What a shell has below the lowest energy that is counted, as in the 2s bands of N, O and F, is left out, so its count can be short.", "Energies are from the Fermi level, and states are counted down to −12 eV. A shell may have gaps between its marks, so its centre is a mean and needn't be a level. Weight in a distant band can pull a mark far out, and the centre too.", "Densities of states are of both spins, and are converged to about 5%, except beside narrow peaks and in dips. Those at the Fermi level are averaged over about 0.1 eV, so beside a steep edge they take in its tail.", "The rest of the states lies in shells that aren't named, such as most elements' outer s, or in no orbital, as between the atoms. Most metals' empty p shells aren't projected on, so their neighbours' counts and shares take in part of that weight.", "These states are calculated without spin–orbit coupling, which would split Au 5d."], "structure": {"cell": {"a": 7.428, "b": 10.125, "c": 3.101}, "sites": [["Pd", "2a", 0, 0, 0], ["Pd", "4f", 0.25, 0.25, 0.5], ["Au", "2b", 0.5, 0, 0], ["O", "4j", 0, 0.3524, 0.5], ["O", "8p", 0.1956, 0.1306, 0]], "relaxed_in": "r²SCAN", "starting_structure": "a calculated one from the Open Quantum Materials Database"}, "values": {"filled_shells": {"Pd 4d": {"electrons_per_atom": 8.1, "centre_eV": -3.74, "lower_mark_eV": -7.1, "upper_mark_eV": -1.3}, "Au 5d": {"electrons_per_atom": 9.1, "centre_eV": -3.76, "lower_mark_eV": -6.9, "upper_mark_eV": -1.4}, "O 2p": {"electrons_per_atom": 4.8, "centre_eV": -4.67, "lower_mark_eV": -7.3, "upper_mark_eV": -1.4}}, "states_at_the_fermi_level_per_eV_per_atom": 0.23, "mean_states_per_eV_per_atom_in_ranges_from_the_fermi_level": {"−1.5 to 0 eV": 0.51, "−0.3 to 0 eV": 0.28, "0 to 0.3 eV": 0.17, "0 to 1.5 eV": 0.49}, "shares_at_the_fermi_level_percent": {"O 2p": 40, "Pd 4d": 29, "Au 5d": 23, "the rest": 7}, "states_at_the_fermi_level_per_eV_per_atom_of_its_element": {"Pd 4d": 0.23, "Au 5d": 0.54, "O 2p": 0.16}}, "ground_state": {"method": "r²SCAN", "program": "our DFT code", "energy_above_hull_meV_per_atom": 38, "magnetic_order": "none"}, "notes_on_the_results": {"notes": ["Within 1.5 eV of the Fermi level the density of states, per eV and atom and averaged over about 0.1 eV, is highest (0.92) at −1.20 eV. Within 1.5 eV of the Fermi level it is lowest (0.15) at +0.20 eV."]}, "run_times": {"this_property": ["Our DFT code, r²SCAN single point with density of states (10 atoms, 396 k-points, 2,541-point k-mesh for the density of states): 21 s on 16 vCPUs (AMD EPYC)."]}}